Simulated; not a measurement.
{"formula": "Mg8Ni2In", "space_group": "C2/m", "property": "orbital make-up of the electronic states", "method": {"name": "r²SCAN, with Löwdin's projections of the states", "program": "our DFT code", "known_error": "In our tests on 61 crystals, our DFT code and VASP agreed within 0.05 eV on a centre and 1 point on a share nine times in ten, but another choice of orbitals often changes a share by 10 to 60% of itself, and typically moves a centre by 0.1 eV, or by 0.3 for an early metal's d and 0.7 for a metal's p."}, "notes": ["Our DFT code projects the states on free atoms' orbitals, made orthogonal by Löwdin's method, and our own script averages over energy, so counts and shares are approximate.", "A shell's centre is the mean energy of the middle 80% of its filled states, over all its element's atoms, and its marks are the means around their 10% and 90% points. Its count includes its share of the bonds, so a formally empty shell has one too.", "Energies are from the Fermi level, and states are counted down to −12 eV, or −17 for In 5s and In 5p. A shell may have gaps between its marks, so its centre is a mean and needn't be a level. Weight in a distant band can pull a mark far out, and the centre too.", "Densities of states are of both spins, and are converged to about 5%, except beside narrow peaks and in dips. Those at the Fermi level are averaged over about 0.1 eV, so beside a steep edge they take in its tail.", "These states are calculated without spin–orbit coupling, which would split In 5p."], "caution": "Some of these results are doubtful; see the notes after them.", "structure": {"cell": {"a": 14.791, "b": 4.426, "c": 6.928, "beta": 113.1}, "sites": [["Mg", "4i", 0.1181, 0, 0.4723], ["Mg", "4i", 0.1826, 0, 0.9327], ["Mg", "4i", 0.3285, 0, 0.7463], ["Mg", "4i", 0.4604, 0, 0.2677], ["Ni", "4i", 0.2982, 0, 0.3355], ["In", "2a", 0, 0, 0]], "relaxed_in": "r²SCAN", "starting_structure": "a calculated one from the Alexandria database"}, "values": {"filled_shells": {"Ni 3d": {"electrons_per_atom": 9.2, "centre_eV": -1.53, "lower_mark_eV": -2.2, "upper_mark_eV": -1.0}, "In 5s": {"electrons_per_atom": 1.7, "centre_eV": -5.78, "lower_mark_eV": -7.8, "upper_mark_eV": -2.1}, "In 5p": {"electrons_per_atom": 3.8, "centre_eV": -2.52, "lower_mark_eV": -5.1, "upper_mark_eV": -0.6}}, "states_at_the_fermi_level_per_eV_per_atom": 0.35, "mean_states_per_eV_per_atom_in_ranges_from_the_fermi_level": {"−1.5 to 0 eV": 0.83, "−0.3 to 0 eV": 0.38, "0 to 0.3 eV": 0.35, "0 to 1.5 eV": 0.34}, "shares_at_the_fermi_level_percent": {"Ni 3d": 22, "In 5p": 14, "In 5s": 1, "the rest": 63}, "states_at_the_fermi_level_per_eV_per_atom_of_its_element": {"Ni 3d": 0.42, "In 5s": 0.055, "In 5p": 0.55}}, "ground_state": {"method": "r²SCAN", "program": "our DFT code", "energy_above_hull_meV_per_atom": 40, "magnetic_order": "none"}, "notes_on_the_results": {"notes": ["Within 1.5 eV of the Fermi level the density of states, per eV and atom and averaged over about 0.1 eV, is highest (2.45) at −1.45 eV. It stays above half of that from −1.83 to −1.23 eV, which reaches beyond those 1.5 eV. Within 1.5 eV of the Fermi level it is lowest (0.29) at +1.05 eV.", "The rest of the states lies in shells that aren't named, such as most elements' outer s, or in no orbital, as between the atoms. At the Fermi level it is so large that the named shells are a poor description. Most metals' empty p shells aren't projected on, so their neighbours' counts and shares take in part of that weight."]}, "run_times": {"this_property": ["Our DFT code, r²SCAN single point with density of states (11 atoms, 486 k-points, 2,816-point k-mesh for the density of states): 68 s on 16 vCPUs (AMD EPYC)."]}}